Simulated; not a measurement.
{"formula": "K3Au5Pb", "space_group": "Imma", "property": "orbital make-up of the electronic states", "method": {"name": "r²SCAN, with Löwdin's projections of the states", "program": "our DFT code", "known_error": "In our tests on 61 crystals, our DFT code and VASP agreed within 0.05 eV on a centre and 1 point on a share nine times in ten, but another choice of orbitals often changes a share by 10 to 60% of itself, and typically moves a centre by 0.1 eV, or by 0.3 for an early metal's d and 0.7 for a metal's p."}, "notes": ["Our DFT code projects the states on free atoms' orbitals, made orthogonal by Löwdin's method, and our own script averages over energy, so counts and shares are approximate.", "A shell's centre is the mean energy of the middle 80% of its filled states, over all its element's atoms, and its marks are the means around their 10% and 90% points. Its count includes its share of the bonds, so a formally empty shell has one too.", "Energies are from the Fermi level, and states are counted down to −12 eV, or −17 for K 3p, Pb 6s and Pb 6p. A shell may have gaps between its marks, so its centre is a mean and needn't be a level. Weight in a distant band can pull a mark far out, and the centre too.", "Densities of states are of both spins, and are converged to about 5%, except beside narrow peaks and in dips. Those at the Fermi level are averaged over about 0.1 eV, so beside a steep edge they take in its tail.", "The empty d shell of K isn't projected on, though those of Ca, Sr and Ba are. So the other atoms' figures take in part of that weight, and can read up to about a fifth higher than they would beside one of those three.", "These states are calculated without spin–orbit coupling, which would split Au 5d and Pb 6p."], "caution": "Some of these results are doubtful; see the notes after them.", "structure": {"cell": {"a": 5.699, "b": 19.676, "c": 8.508}, "sites": [["K", "4e", 0, 0.25, 0.375], ["K", "8h", 0, 0.0843, 0.621], ["Au", "4a", 0, 0, 0], ["Au", "8g", 0.25, 0.0661, 0.25], ["Au", "8h", 0, 0.1437, 0.0376], ["Pb", "4e", 0, 0.25, 0.8323]], "relaxed_in": "r²SCAN", "starting_structure": "a calculated one from the Materials Project"}, "values": {"filled_shells": {"K 3p": {"electrons_per_atom": 6.0, "centre_eV": -15.26, "lower_mark_eV": -15.5, "upper_mark_eV": -15.1}, "Au 5d": {"electrons_per_atom": 9.8, "centre_eV": -4.34, "lower_mark_eV": -5.8, "upper_mark_eV": -3.1}, "Pb 6s": {"electrons_per_atom": 1.7, "centre_eV": -8.85, "lower_mark_eV": -10.3, "upper_mark_eV": -4.0}, "Pb 6p": {"electrons_per_atom": 2.9, "centre_eV": -2.48, "lower_mark_eV": -6.0, "upper_mark_eV": -0.8}}, "states_at_the_fermi_level_per_eV_per_atom": 0.2, "mean_states_per_eV_per_atom_in_ranges_from_the_fermi_level": {"−1.5 to 0 eV": 0.2, "−0.3 to 0 eV": 0.16, "0 to 0.3 eV": 0.25, "0 to 1.5 eV": 0.33}, "shares_at_the_fermi_level_percent": {"Pb 6p": 25, "Au 5d": 12, "Pb 6s": 4, "the rest": 58}, "states_at_the_fermi_level_per_eV_per_atom_of_its_element": {"Au 5d": 0.043, "Pb 6s": 0.077, "Pb 6p": 0.45}}, "ground_state": {"method": "r²SCAN", "program": "our DFT code", "energy_above_hull_meV_per_atom": 0, "magnetic_order": "none"}, "notes_on_the_results": {"notes": ["Within 1.5 eV of the Fermi level the density of states, per eV and atom and averaged over about 0.1 eV, is highest (0.45) at +0.85 eV. Within 1.5 eV of the Fermi level it is lowest (0.14) at −1.15 eV.", "The rest of the states lies in shells that aren't named, such as most elements' outer s, or in no orbital, as between the atoms. At the Fermi level it is so large that the named shells are a poor description. Most metals' empty p shells aren't projected on, so their neighbours' counts and shares take in part of that weight."]}, "run_times": {"this_property": ["Our DFT code, r²SCAN single point with density of states (18 atoms, 7×7×7 k-mesh, 12×12×12 k-mesh for the density of states): 2.1 min on 16 vCPUs (AMD EPYC)."]}}